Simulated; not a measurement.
{"formula": "CsTlMn2Cl6", "space_group": "C2/c", "property": "band gap", "method": {"name": "HSE06, without phonons or spin–orbit coupling, but for the values that name the coupling", "program": "dft", "known_error": "In our tests on 44 magnetic insulators of 3d metals, HSE06 missed the measured gap, mostly an edge of absorption, by 0.7 eV on average, and was usually too wide."}, "notes": ["Excitations within a partly filled d shell can absorb light far below this gap.", "That is with the moments along c, and is only an estimate, since a magnet's band edges may be other states in the two methods.", "Coordinates of k are in the reciprocal axes of the conventional cell.", "The remaining notes are on the crystal's structure and ground state.", "r²SCAN+U+rVV10 can choose the wrong magnetic order, or give one to a crystal that really has none."], "caution": "The crystal's structure or ground state is in some doubt; see the notes after the results.", "structure": {"cell": {"a": 14.392, "b": 12.05, "c": 7.34, "beta": 107.11}, "sites": [["Cs", "4e", 0, 0.2004, 0.25], ["Tl", "4e", 0, 0.6421, 0.25], ["Mn", "8f", 0.2227, 0.0829, 0.7564], ["Cl", "8f", 0.1094, 0.4402, 0.1571], ["Cl", "8f", 0.1348, 0.0313, -0.0171], ["Cl", "8f", 0.1899, 0.2688, 0.6797]], "relaxed_in": "r²SCAN+U+rVV10 (U = 1.7 eV on Mn)", "starting_structure": "a calculated one from the Alexandria database"}, "values": {"band_gap_eV": 4.88, "gap_type": "direct", "valence_top_at": "zone-boundary point k = (1, 0, 0)", "conduction_bottom_at": "zone-boundary point k = (1, 0, 0)", "least_direct_gap_eV": 4.88, "band_gap_with_spin_orbit_eV": 4.68, "sizes_of_the_largest_moments_within_atomic_spheres_μB": {"Mn": 4.32}}, "ground_state": {"method": "r²SCAN+U+rVV10", "program": "dft", "energy_above_hull_meV_per_atom": 107, "band_gap_eV": 4.18, "band_gap_with_spin_orbit_eV": 3.98, "magnetic_order": "antiferromagnetic"}, "notes_on_the_results": {"notes": ["The gap with spin–orbit coupling is HSE06's, less the 0.20 eV that the coupling takes from the gap in r²SCAN+U+rVV10 on this structure.", "The remaining notes are on the crystal's structure and ground state.", "The crystal's relaxation moved far from the starting structure."]}, "run_times": {"this_property": ["HSE06 single point with band energies (20 atoms, 12 k-points, bands at 1 k-point, spin-polarised): 7.8 min on 16 vCPUs (AMD EPYC)."]}}